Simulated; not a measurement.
{"formula": "BaCa2LaAu", "space_group": "P4/mmm", "property": "Bader charges", "method": {"name": "r²SCAN, with Bader's analysis of the density", "program": "our DFT code", "known_error": "In our tests on over 100 crystals, our DFT code's and VASP's mean charges of an element differed by 0.01 e in the median, and by about 0.3 e at most, in perchlorates, where our DFT code's match a calculation with all the electrons."}, "notes": ["A Bader charge is not an oxidation state: in a salt it's usually smaller, and in an alloy it also counts how the atoms share the space.", "Our own script averages the atoms' charges, and gives any maximum of the density on a bond between two like atoms of a non-metal or metalloid to those atoms.", "Electrons between the atoms, as in an electride, count as an atom's unless the density has a maximum there.", "The values leave out spin–orbit coupling."], "structure": {"cell": {"a": 5.969, "c": 5.836}, "sites": [["Ba", "1a", 0, 0, 0], ["Ca", "2e", 0, 0.5, 0.5], ["La", "1c", 0.5, 0.5, 0], ["Au", "1d", 0.5, 0.5, 0.5]], "relaxed_in": "r²SCAN", "starting_structure": "a calculated one from the Alexandria database"}, "values": {"mean_charges_e": {"Ba": 0.63, "Ca": 1.13, "La": 0.07, "Au": -2.95}, "mean_basin_volumes_Å3": {"Ba": 45.1, "Ca": 22.9, "La": 54.6, "Au": 62.4}}, "ground_state": {"method": "r²SCAN", "program": "our DFT code", "energy_above_hull_meV_per_atom": 83, "magnetic_order": "none"}, "run_times": {"this_property": ["Our DFT code, r²SCAN single point with Bader charges (5 atoms, 432 k-points): 31 s on 4 vCPUs (Intel Xeon)."]}}